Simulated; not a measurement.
{"material": "amorphous Sn₆₆Zn₁₅Ga₁₂Ge₇ oxide", "family": "amorphous oxide semiconductors", "design": {"base": "Sn", "second": "Zn", "second_percent": 15, "third": "Ga", "third_percent": 12, "fourth": "Ge", "fourth_percent": 7}, "nominal_atomic_percent": {"Ga": 4.3, "Ge": 2.51, "O": 64.16, "Sn": 23.66, "Zn": 5.38}, "method": "One cell of this glass, which learned potentials quenched from the melt and DFT then relaxed. One cell's values scatter about the glass's. Springs kept the hot anions from pairing. So fast a quench leaves more disorder than a real glass has, and the composition may really crystallise or unmix. VASP then calculated the cells in r²SCAN+rVV10 at one k-point, without spin. A cell counts as relaxed if no force is over 0.15 eV/Å. A learned potential proposes how the ions follow a strain or a field, and directions in which it slides are pinned. That can leave one cell's modulus a fifth too high. The moduli are Voigt's averages, an upper bound. Neighbours are counted within 1.32 times the cation's usual distance to its three nearest anions, and their means are over the cations. The mean bond length averages each kind of bond's median. The formation energy is from the elements' crystals and molecules, whose runs had their own cutoff and k-meshes, with no correction. The electrons' responses are plain r²SCAN's. The spectrum is of independent electrons on a finer mesh, with the empty bands raised by HSE06's shift. Tauc's line is fitted where α is 30,000 to 200,000 per cm, and no gap is given where it ends well below the cells' lowest transitions. The index is at 633 nm, from ε∞ in a finite field, with that spectrum's dispersion.", "check_against_measurements": {"summary": "Against measurements on dense films and bulk glasses of oxides and oxynitrides, this method's mean error, and its root-mean-square error in a change, were: density 1% low and 5% (45 cases); Young's modulus 18% low and 21% (29 cases); index 1% high and 3% (34 cases); dielectric constant κ 3% low and 37% (76 cases); Tauc gap 13% low and 23% (31 cases, and 1 with no value). Over amorphous materials of all sorts, they were 1% high and 2% for 50 bond lengths, and 1% high and 13% for 53 coordination numbers. No formation energy or thermal conductivity was compared.", "properties": {"density": {"bar": "met", "least_change_taken_as_resolved": "12%"}, "Young's modulus": {"bar": "missed, with an error in a change of 21% (23% among films), against a bar of 11% and 64% for predicting no change", "least_change_taken_as_resolved": "26%"}, "refractive index": {"bar": "missed, with an error in a change of 4.1% among films, against a bar of 3.5% and 19% for predicting no change", "least_change_taken_as_resolved": "7%"}, "dielectric constant κ": {"bar": "missed, with an error in a change of 37% (45% among films), against a bar of 15% and 90% for predicting no change", "least_change_taken_as_resolved": "57%"}, "mean bond length": {"bar": "missed, with an error in a change of 2.7% among films, against a bar of 2% and 22% for predicting no change", "least_change_taken_as_resolved": "4%"}, "mean coordination number": {"bar": "missed, with an error in a change of 13% (15% among films), against a bar of 10% and 69% for predicting no change", "least_change_taken_as_resolved": "17%"}}}, "atoms_in_the_cell": {"Ga": 6, "Ge": 2, "O": 66, "Sn": 24, "Zn": 5}, "density_g_per_cm3": 6.126, "youngs_modulus_gpa": 122.673, "mean_coordination": 5.459, "mean_bond_length_angstrom": 2.03, "formation_energy_ev_per_atom": -1.756, "bulk_modulus_gpa": 110.144, "shear_modulus_gpa": 46.666, "failures": [], "structure_from_the_learned_potential": {"cubic_cell_side_angstrom": 10.933, "positions_angstrom": {"Ga": [[9.281, 2.685, 9.021], [10.887, 9.55, 6.325], [1.876, 1.195, 5.356], [6.532, 3.512, 10.412], [0.307, 6.896, 2.911], [4.625, 9.122, 10.115]], "Ge": [[8.164, 5.6, 6.332], [3.93, 4.693, 9.624]], "O": [[10.177, 5.348, 10.711], [8.179, 1.525, 4.215], [3.408, 0.131, 4.917], [9.17, 9.378, 3.587], [3.513, 0.941, 9.893], [0.447, 9.745, 8.094], [9.934, 3.896, 2.507], [6.206, 8.085, 10.22], [6.787, 8.176, 2.091], [9.829, 8.011, 6.124], [2.501, 4.023, 8.758], [1.181, 6.729, 8.174], [4.051, 7.65, 0.296], [1.508, 8.338, 3.086], [2.801, 5.224, 10.905], [2.106, 0.816, 1.851], [6.572, 1.648, 10.113], [8.081, 4.043, 9.438], [7.278, 6.644, 7.945], [7.036, 5.472, 2.327], [6.999, 4.352, 6.842], [8.804, 2.108, 7.316], [4.087, 3.019, 0.806], [1.766, 6.053, 2.083], [0.923, 0.044, 10.222], [0.145, 1.981, 4.791], [2.806, 2.783, 5.977], [3.872, 0.445, 7.418], [7.018, 9.311, 6.786], [9.594, 5.643, 7.399], [7.854, 6.305, 0.137], [9.59, 6.945, 2.133], [2.402, 6.239, 5.802], [1.628, 3.887, 3.579], [9.174, 7.993, 9.217], [10.8, 6.046, 4.457], [5.477, 5.076, 10.642], [4.807, 5.399, 5.52], [3.975, 9.064, 3.086], [1.29, 1.111, 7.254], [9.298, 10.514, 5.866], [8.428, 10.405, 9.025], [1.509, 8.457, 6.12], [4.698, 10.205, 0.704], [7.499, 6.732, 5.111], [1.147, 3.212, 0.68], [10.243, 9.265, 0.64], [5.09, 3.405, 8.901], [5.351, 1.012, 2.506], [6.323, 1.132, 6.761], [3.091, 8.994, 8.941], [4.031, 4.175, 3.284], [6.359, 3.34, 4.286], [7.581, 10.502, 1.479], [9.666, 1.51, 10.439], [5.665, 10.109, 8.8], [10.043, 0.825, 2.122], [8.864, 4.254, 5.223], [0.664, 4.353, 6.135], [4.186, 6.164, 8.46], [0.816, 10.509, 4.82], [4.065, 8.645, 6.112], [7.574, 3.158, 1.09], [10.928, 3.408, 8.84], [6.364, 9.836, 4.458], [4.732, 6.484, 2.512]], "Sn": [[5.763, 5.194, 3.788], [2.991, 4.515, 4.987], [10.207, 9.775, 9.699], [2.223, 10.829, 8.645], [7.287, 8.687, 8.688], [2.915, 7.487, 7.495], [5.203, 1.271, 8.72], [10.666, 3.941, 4.317], [3.109, 7.562, 1.998], [5.812, 9.979, 2.462], [0.459, 1.363, 0.806], [9.888, 0.466, 4.043], [5.969, 6.7, 0.843], [8.102, 8.714, 5.179], [5.169, 10.376, 6.132], [7.565, 2.699, 5.769], [1.376, 3.102, 7.492], [3.875, 1.088, 1.041], [2.58, 9.261, 4.584], [8.853, 5.975, 9.318], [0.344, 6.443, 6.393], [8.7, 8.773, 1.715], [8.832, 5.028, 1.402], [2.636, 4.115, 1.741]], "Zn": [[6.868, 2.278, 2.75], [5.568, 5.495, 7.357], [8.057, 1.139, 0.502], [0.963, 4.614, 10.168], [8.175, 0.294, 7.31]]}}, "structure_relaxed_by_dft": {"cubic_cell_side_angstrom": 10.913, "positions_angstrom": {"Ga": [[9.269, 2.674, 9.0], [10.865, 9.54, 6.311], [1.881, 1.203, 5.329], [6.517, 3.501, 10.397], [0.3, 6.887, 2.906], [4.604, 9.109, 10.094]], "Ge": [[8.14, 5.592, 6.331], [3.929, 4.691, 9.611]], "O": [[10.169, 5.339, 10.701], [8.162, 1.522, 4.198], [3.416, 0.128, 4.905], [9.155, 9.349, 3.571], [3.506, 0.951, 9.873], [0.435, 9.747, 8.082], [9.934, 3.88, 2.491], [6.206, 8.09, 10.222], [6.764, 8.155, 2.103], [9.805, 7.992, 6.114], [2.515, 4.013, 8.733], [1.183, 6.708, 8.166], [4.023, 7.636, 0.284], [1.496, 8.336, 3.079], [2.795, 5.219, 10.893], [2.114, 0.828, 1.873], [6.541, 1.628, 10.115], [8.073, 4.035, 9.431], [7.261, 6.628, 7.929], [7.024, 5.452, 2.32], [6.99, 4.328, 6.848], [8.788, 2.1, 7.295], [4.094, 3.024, 0.798], [1.759, 6.043, 2.079], [0.944, 0.019, 10.231], [0.141, 1.981, 4.774], [2.816, 2.786, 5.962], [3.85, 0.446, 7.396], [7.009, 9.278, 6.774], [9.58, 5.627, 7.393], [7.841, 6.301, 0.133], [9.557, 6.921, 2.133], [2.391, 6.239, 5.775], [1.627, 3.884, 3.576], [9.169, 7.981, 9.195], [10.769, 6.039, 4.453], [5.472, 5.075, 10.619], [4.799, 5.408, 5.52], [3.973, 9.04, 3.083], [1.288, 1.114, 7.236], [9.272, 10.495, 5.848], [8.399, 10.385, 9.021], [1.524, 8.466, 6.123], [4.68, 10.186, 0.708], [7.475, 6.711, 5.089], [1.156, 3.2, 0.671], [10.224, 9.224, 0.636], [5.088, 3.402, 8.864], [5.334, 1.021, 2.515], [6.306, 1.133, 6.745], [3.075, 8.979, 8.915], [4.037, 4.17, 3.27], [6.331, 3.341, 4.293], [7.568, 10.477, 1.471], [9.665, 1.48, 10.408], [5.642, 10.087, 8.764], [10.028, 0.805, 2.112], [8.842, 4.248, 5.212], [0.655, 4.348, 6.131], [4.177, 6.167, 8.45], [0.813, 10.494, 4.799], [4.079, 8.616, 6.101], [7.568, 3.141, 1.095], [0.003, 3.405, 8.825], [6.357, 9.826, 4.452], [4.716, 6.475, 2.504]], "Sn": [[5.761, 5.204, 3.792], [2.995, 4.514, 4.971], [10.184, 9.769, 9.688], [2.216, 10.816, 8.63], [7.275, 8.662, 8.674], [2.914, 7.473, 7.474], [5.194, 1.276, 8.694], [10.643, 3.937, 4.308], [3.1, 7.549, 1.989], [5.803, 9.97, 2.461], [0.466, 1.356, 0.81], [9.87, 0.462, 4.033], [5.957, 6.69, 0.839], [8.081, 8.692, 5.16], [5.162, 10.35, 6.129], [7.546, 2.689, 5.756], [1.376, 3.101, 7.475], [3.876, 1.095, 1.037], [2.579, 9.246, 4.572], [8.852, 5.965, 9.307], [0.335, 6.431, 6.386], [8.673, 8.742, 1.704], [8.814, 5.009, 1.4], [2.631, 4.11, 1.736]], "Zn": [[6.843, 2.285, 2.753], [5.556, 5.458, 7.362], [8.049, 1.141, 0.509], [0.971, 4.622, 10.142], [8.157, 0.284, 7.299]]}}, "run_times": ["melt and quench on the learned potential PET-MAD-S 1.6 (with VASP's single points, to correct its pressure), 6 runs (98 to 103 atoms): 1,756 to 3,436 s each on 16 vCPUs (AMD EPYC, Intel Xeon).", "r²SCAN+rVV10 relaxation in VASP, 6 runs (98 to 103 atoms): 764 to 2,220 s each on 16 vCPUs (AMD EPYC, Intel Xeon).", "r²SCAN response to a field in VASP, 4 runs (98 to 100 atoms): 2,216 to 3,362 s each on 16 vCPUs (AMD EPYC, Intel Xeon).", "r²SCAN+rVV10 force constants in VASP, 4 runs (98 to 100 atoms): 1,090 to 2,278 s each on 16 vCPUs (AMD EPYC, Intel Xeon).", "r²SCAN+rVV10 elastic constants in VASP, with no result, 2 runs: 2,490 to 2,519 s each on 16 vCPUs (AMD EPYC, Intel Xeon).", "HSE06 levels in VASP, 4 runs (98 to 100 atoms): 264 to 387 s each on 16 vCPUs (AMD EPYC).", "r²SCAN optical spectrum in VASP, 4 runs (98 to 100 atoms): 944 to 1,715 s each on 16 vCPUs (AMD EPYC, Intel Xeon).", "r²SCAN+rVV10 elastic constants in VASP, 4 runs (98 to 103 atoms): 2,593 to 4,144 s each on 16 vCPUs (AMD EPYC, Intel Xeon)."]}